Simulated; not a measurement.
{"formula": "C12H8FeN10", "space_group": "C2/m", "property": "surface energy and band edges", "of": {"face": "(1 0 0)", "termination": "H, with H at 0.46 Å, C at 1.02 Å, C at 1.27 Å, CH at 2.08 Å, N at 2.49 Å and C at 3.37 Å beneath it as cut"}, "method": {"name": "r²SCAN+rVV10 on a slab, with HSE06 for the band edges that are marked so", "program": "dft", "known_error": "In our tests on ten faces, ionisation energies were on average 0.4 eV off in HSE06 and 0.8 in r²SCAN, and up to 1.1 and 1.7 too low (MgO), and seven faces' affinities 0.3 and 0.4 eV off on average, and up to 0.9 and 1.2; the surface energy is untested."}, "notes": ["The band edges are the crystal's own, and leave out the face's states in the gap.", "Layers, chains or molecules can stay where the learned potential left them, with forces under the limit, so the outer atoms' moves are unsure.", "The cut isn't flat, but goes round some atoms.", "The cut breaks no bond between nearest neighbours.", "The slab is bare and stoichiometric. A learned potential (PET-OMat) chose its cut and starting positions, from which r²SCAN+rVV10 relaxed it, with its middle held. A reconstruction may have been missed.", "The remaining notes are on the crystal's structure and ground state.", "The gap in r²SCAN+rVV10 is typically 20 to 30% too narrow, by our tests."], "caution": "Some of these results are doubtful; see the notes after them.", "structure": {"cell": {"a": 16.373, "b": 7.068, "c": 6.186, "beta": 106.56}, "sites": [["Fe", "2a", 0, 0, 0], ["C", "4i", 0.1249, 0, 0.7529], ["C", "4i", 0.2048, 0, 0.7173], ["C", "4i", 0.2586, 0, 0.1149], ["C", "4i", 0.2746, 0, 0.9059], ["C", "8j", 0.0541, 0.3427, 0.3058], ["N", "4i", 0.114, 0, 0.9596], ["N", "4i", 0.1809, 0, 0.1418], ["N", "4i", 0.4187, 0, 0.5894], ["N", "8j", 0.0336, 0.1967, 0.2207], ["H", "4i", 0.0673, 0, 0.6141], ["H", "4i", 0.2092, 0, 0.5454], ["H", "4i", 0.3101, 0, 0.2708], ["H", "4i", 0.3393, 0, 0.895]], "relaxed_in": "r²SCAN+rVV10", "starting_structure": "a measured one from the Crystallography Open Database", "slab": {"atoms": 93, "thickness_A": 23.5, "surface_cell": {"a": 6.19, "b": 7.07, "gamma": 90.0}}}, "values": {"surface_energy_J_per_m2": 0.16, "ionisation_energy_eV": 3.38, "electron_affinity_eV": 1.79, "ionisation_energy_hse06_eV": 4.15, "electron_affinity_hse06_eV": 1.25, "gap_at_face_eV": 1.48, "empty_surface_states_below_conduction_bottom_eV": 0.1, "tensile_surface_stress_averaged_over_directions_N_per_m": 0.0, "outer_atoms_move_out_from_slab_middle_A": {"H": -0.14}}, "ground_state": {"method": "r²SCAN+rVV10", "program": "dft", "energy_above_hull_meV_per_atom": 322, "magnetic_order": "none"}, "notes_on_the_results": {"notes": ["The band edges in HSE06 rest on its gap for the crystal, of 2.90 eV. If this gap lies between the filled and the empty d levels of Fe, HSE06 may overstate it, since in pyrite it sets such levels over 1 eV farther apart than GW does (Zhang and Jiang, 2021, Front. Chem. 9, 747972).", "The remaining notes are on the crystal's structure and ground state.", "Its volume ends 12% smaller than in the measured structure from which it began. The calculation leaves out thermal and zero-point expansion.", "An atom of Fe has a shortest bond of 1.92 Å, against 2.15 in the starting structure. So it may have ended in a lower spin state than the real crystal's, and then the structure, moments and gap aren't the real one's."]}, "run_times": {"this_property": ["The learned potential PET-OMat, first guess at the structure, which DFT may not use (31 atoms): 12 s on 4 vCPUs (AMD EPYC).", "The learned potential PET-OMat, screening and relaxations of candidate slabs, 4 runs: from 5.2 min (at most 128 atoms, 1 face) to 16 min (at most 128 atoms, 12 faces) on 16 vCPUs, summing to 42 min.", "r²SCAN+rVV10 relaxation in a fixed cell, 6 runs (9 k-points, cell with vacuum): from 26 s (62 atoms, 8 steps) to 62 s (93 atoms, 16 steps) on 16 vCPUs (AMD EPYC), summing to 4.7 min.", "r²SCAN+rVV10 single point, 12 runs: from 6 s (31 atoms, 48 k-points) to 22 s (93 atoms, 12 k-points, cell with vacuum) on 16 vCPUs (AMD EPYC), summing to 2.6 min.", "r²SCAN+rVV10 single point with band energies, 5 runs: from 6 s (31 atoms, 32 k-points, bands at 1 k-point) to 39 s (93 atoms, 9 k-points, bands at 15 k-points, cell with vacuum) on 16 vCPUs (AMD EPYC), summing to 1.9 min.", "HSE06 single point with band energies (31 atoms, 32 k-points, bands at 2 k-points): 22 s on 16 vCPUs (AMD EPYC).", "HSE06 single point, 3 runs (62 atoms, 4 k-points, cell with vacuum): 29 to 42 s each on 16 vCPUs (AMD EPYC), summing to 1.8 min.", "Together these used 14 vCPU-hours.", "These runs were for 3 cuts of its faces together."]}}